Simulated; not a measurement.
{"formula": "RbKReF6", "space_group": "P-31c", "property": "effective masses", "method": {"name": "r²SCAN without spin–orbit coupling or phonons, as the bare bands' conductivity masses, averaged over each edge's carriers at 300 K", "program": "The DFT code and BoltzTraP2 26.3.1"}, "notes": ["A carrier's mass is the harmonic mean over directions.", "The distance to the next band is the least at one k-point, among the states within 0.1 eV of the edge.", "A density-of-states mass is that of one band with both spins which would hold as many carriers.", "Spin–orbit coupling on its heavy atoms can change the masses markedly.", "The moments are held in their order, which a real crystal may have lost at 300 K. Another order, even of nearly the same energy, can halve or double a heavy mass.", "Values are capped at 50 mₑ. A heavier mass is only rough, and the interpolation's noise can make it far too light.", "The remaining notes are on the crystal's structure and ground state.", "With spin–orbit coupling a gap in r²SCAN is usually too narrow, so it needn't be nearer the real one than the gap without.", "The magnetic orders were compared without spin–orbit coupling, which is strong on Re, and can change which is lowest.", "r²SCAN can choose the wrong magnetic order, or give one to a crystal that really has none."], "caution": "Some of these results are doubtful; see the notes after them.", "values": {"electron_mass_mₑ": "over 50", "electron_masses_by_direction_mₑ": {"in the ab plane": 48, "along c": "over 50"}, "electron_density_of_states_mass_mₑ": 20, "effective_density_of_conduction_states_at_300_K_per_cm3": 2.2e+21, "conduction_bottom_at": "Γ", "distance_to_the_next_conduction_band_of_its_spin_eV": 0.0, "distance_to_the_conduction_bottom_of_the_other_spin_eV": 1.01, "hole_mass_mₑ": 36, "hole_masses_by_direction_mₑ": {"in the ab plane": 47, "along c": 24}, "hole_density_of_states_mass_mₑ": 17, "effective_density_of_valence_states_at_300_K_per_cm3": 1.8e+21, "valence_top_at": "Γ", "distance_to_the_next_valence_band_of_its_spin_eV": 0.0, "distance_to_the_valence_top_of_the_other_spin_eV": "over 3"}, "structure": {"cell": {"a": 6.613, "c": 8.445}, "sites": [["Rb", "2c", "1/3", "2/3", 0.25], ["K", "2b", 0, 0, 0], ["Re", "2d", "2/3", "1/3", 0.25], ["F", "12i", 0.0922, 0.4137, 0.6211]], "relaxed_in": "r²SCAN", "starting_structure": "a calculated one from the Alexandria database"}, "ground_state": {"method": "r²SCAN", "program": "dft", "energy_above_hull_meV_per_atom": 45, "magnetic_order": "ferromagnetic", "kind_of_order_is_decided_in_this_method": false}, "notes_on_the_results": {"notes": ["Electrons, whose edge lies at Γ: 48.5 mₑ in the ab plane and 330 along c, with a harmonic mean of 68. Their density-of-states mass, that of one band with both spins which would hold as many carriers as all their valleys do, is 19.6 mₑ. Two bands of one spin meet at the edge, to within 5 meV. The other spin's edge lies about 1.01 eV higher.", "Holes, whose edge lies at Γ: 47.2 mₑ in the ab plane and 24.0 along c, with a harmonic mean of 35.7. Their density-of-states mass, that of one band with both spins which would hold as many carriers as all their valleys do, is 17.3 mₑ. Two bands of one spin meet at the edge, to within 5 meV. The other spin's edge lies about 3.70 eV lower.", "The interpolation failed our checks on a uniform k-mesh of 245 points, so these masses are from one of 567, with any finer points near the band edges.", "The remaining notes are on the crystal's structure and ground state.", "The magnetic order is undecided, since the lowest states are too close to rank with confidence.", "The gap depends on the order: in r²SCAN and on the same k-points, another state, with opposed spins and no net moment, has a gap that is 0.06 eV wider.", "Without a U, the gap in r²SCAN of a compound with moments on an open d shell can be several times too narrow."], "on_the_method": {"known_error": "We have no test on magnets or on bands as narrow as its electrons' and holes', whose masses depend strongly on the functional, and whose real carriers often hop as small polarons."}}, "run_times": {"this_property": ["r²SCAN single point with band energies, 9 runs (18 atoms, 150 k-points, spin-polarised): from 16 s (bands at 24 k-points) to 1.9 min (bands at 320 k-points) on 16 vCPUs (Intel Xeon), summing to 7.2 min.", "BoltzTraP2, band interpolation and Boltzmann transport, 2 runs (18 atoms, 12 bands): 5 s (32 irreducible k-points) and 13 s (267 irreducible k-points) on 4 vCPUs (AMD EPYC).", "Together these used 1.9 vCPU-hours."]}}